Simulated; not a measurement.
{"formula": "Ti2Mo", "space_group": "I4/mmm", "property": "optical response and colour of a metal", "method": {"name": "r²SCAN", "program": "dft", "known_error": "In our tests on 21 metals, its reflectance near 633 nm missed the measured one by 4 percentage points in the median, but by 19 to 28 in copper, TiN and AuAl₂, and in an earlier test by 38 in VN."}, "notes": ["The spectrum is that of independent particles, without local fields or spin–orbit coupling. The free electrons' damping isn't calculated, but taken as 0.1 eV. The transitions between bands are smeared by 0.1 eV, and their lifetimes, which would smooth peaks and dips, are left out.", "A reflectance is a flat surface's at normal incidence, and the colour is that of its mirror reflection in daylight. They and ε are means over polarisations. The film is free-standing and has that mean ε, and the sunlight is AM1.5G. The sphere is far smaller than the wavelength, and a value for a range is a mean over photon energy.", "These are the figures of the magnetic order that is given, and can change much with that order. The plasma energy and colour can be far off if the moments are false.", "The lowest plasmon is taken as the first energy at which ε₁ rises through zero with an ε₂ under 2, or under 5 if that zero is sharp. The strongest peak of energy loss can lie far higher. Over 8 eV ε₁ often grazes zero, so the plasmon can be many eV wide, and another zero could have counted. Its energy hasn't been tested against measurement."], "caution": "The crystal's structure or ground state is in some doubt; see the notes after the results.", "values": {"unscreened_plasma_energy_of_free_electrons_eV": 4.63, "least_unscreened_plasma_energy_over_polarisations_eV": 3.5, "polarisation_of_plasmon_and_onset": "across c", "lowest_plasmon_eV": 10.67, "interband_onset_eV": null, "reflectance_percent": {"450 nm": 54, "550 nm": 56, "633 nm": 58, "650 nm": 58}, "permittivity_at_633_nm": {"ε1": 1.1, "ε2": 27}, "interband_ε2": {"0.5 eV": 74, "0.75 eV": 57, "1 eV": 38, "1.25 eV": 27, "1.5 eV": 28, "2 eV": 26, "3 eV": 19, "5 eV": 11}, "colour_CIELAB": {"L*": 80, "a*": 1, "b*": 2, "C*": 2}, "sunlight_absorbed_by_an_opaque_piece_percent": 40, "daylight_through_a_10_nm_film_percent": 18, "width_of_hyperbolic_range_eV": 0.0, "absorption_of_a_small_sphere_in_water_um2_per_um3": {"400 to 700 nm": 11, "700 to 1350 nm": 4.6}, "mean_interband_ε2_from_800_to_2500_nm": 42}, "structure": {"cell": {"a": 3.213, "c": 9.602}, "sites": [["Ti", "4e", 0, 0, 0.349], ["Mo", "2a", 0, 0, 0]], "relaxed_in": "r²SCAN", "starting_structure": "a calculated one from the Open Quantum Materials Database"}, "ground_state": {"method": "r²SCAN", "program": "dft", "energy_above_hull_meV_per_atom": 47, "magnetic_order": "ferromagnetic", "kind_of_order_is_decided_in_this_method": false}, "notes_on_the_results": {"notes": ["The free electrons' plasma energy is 4.63 eV (5.1 across c and 3.5 along c). The plasmon is given for light polarised across c, where the crystal conducts best. That polarisation's ε₁ first rises through zero at 1.42 eV, but with an ε₂ of 25 that is too damped to count as a plasmon. The lowest zero that is sharp, or has little loss, is the plasmon at 10.67 eV.", "Up to 8 eV, the mean ε₂ of the transitions between bands has a local peak of 23 at 3.6 eV. For light polarised across c, the ε₂ of the transitions between bands is already over 1 at 0.3 eV, the lowest energy that is looked at, so no onset is given. A clear window, in which it stays under 1 just above the plasmon, is looked for only where the plasmon lies under 5 eV.", "At 633 nm, by axis, ε is 3.0 + 26i across c and −2.6 + 29i along c. Depending on the polarisation, it reflects 56% across c and 61% along c, a contrast of 5 points.", "The absorption of a small sphere of it in water has no strong, clear peak between 0.5 and 5 eV, but rises to 35 μm² per μm³ by 5 eV. The sphere's plasmon needs ε₁ near −3.5 and a small ε₂.", "From 1.68 eV to 2.46 eV, ε₁ is negative for one polarisation and positive for another, and that is the widest of several such stretches. But to count as hyperbolic it has to be larger in size than ε₂ in both, and no such range is 0.05 eV wide. Within that stretch it comes nearest at 1.99 eV, where ε is 2.8 + 26i across c and −3.0 + 28i along c.", "The remaining notes are on the crystal's structure and ground state.", "The crystal lies 47 meV per atom above another structure of this formula, one built by analogy with a form of TiTaMo, in space group C2/m.", "The magnetic order is undecided, since the lowest states are too close to rank with confidence. DFT often gives a metal weak moments that the real one lacks, so this one's may not be real."]}, "run_times": {"this_property": ["r²SCAN single point with independent-particle optics (3 atoms, 4,500 k-points, 2,250-point k-mesh for the optics, 52 bands, k·p interpolation between the k-points, spin-polarised): 66 s on 4 vCPUs (AMD EPYC)."]}}